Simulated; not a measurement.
{"formula": "C5H10N2O", "space_group": "Cc", "property": "refractive index and optical absorption", "method": {"name": "r²SCAN+rVV10 by independent particles, moved to HSE06's gap, without excitons, local fields, phonons or spin–orbit coupling", "program": "dft", "known_error": "In our tests on three crystals of molecules or rare-gas atoms the refractive index was 6 to 9% too high, partly because their relaxed cells are denser than the measured ones."}, "notes": ["Local fields, which are strong in a molecule or a molecular ion, would lower the index most along its bonds, and can halve the birefringence, though they hardly changed a carbonate's.", "The onsets rest on HSE06's gap, which is too narrow in such crystals, and leave out excitons, which lower a real edge and so take back much of that error, or reverse it. In our two tests, that gap lay 0.3 and 0.4 eV above the measured edge of absorption.", "Coordinates of k are in the reciprocal axes of the conventional cell.", "The remaining notes are on the crystal's structure and ground state.", "In a crystal of molecules, the gap in r²SCAN+rVV10 was typically 35 to 45% narrower than by G₀W₀ in our tests."], "caution": "Some of these results are doubtful; see the notes after them.", "structure": {"cell": {"a": 13.059, "b": 10.871, "c": 4.5, "beta": 104.95}, "sites": [["C", "4a", 0, 0.1261, 0], ["C", "4a", 0.0085, 0.2872, 0.3022], ["C", "4a", 0.0498, 0.3767, 0.5534], ["C", "4a", 0.3113, 0.3346, 0.1589], ["C", "4a", 0.4077, 0.3084, 0.4102], ["H", "4a", 0.0258, 0.043, 0.9113], ["H", "4a", 0.0809, 0.3297, 0.7725], ["H", "4a", 0.1137, 0.433, 0.5083], ["H", "4a", 0.1347, 0.1555, 0.3798], ["H", "4a", 0.2445, 0.3601, 0.2518], ["H", "4a", 0.2466, 0.0236, 0.7505], ["H", "4a", 0.287, 0.2543, 0.0114], ["H", "4a", 0.3122, 0.117, 0.5886], ["H", "4a", 0.326, 0.4103, 0.0156], ["H", "4a", 0.486, 0.0622, 0.0752], ["O", "4a", 0.2445, 0.0678, 0.5572], ["N", "4a", 0.0629, 0.1878, 0.2474], ["N", "4a", 0.4146, 0.2076, 0.6004]], "relaxed_in": "r²SCAN+rVV10", "starting_structure": "a measured one from the Crystallography Open Database"}, "values": {"refractive_index_at_long_wavelengths": 1.62, "electronic_permittivity": 2.61, "refractive_index_at_589_nm": 1.64, "refractive_index_at_589_nm_by_polarisation": {"at 27° from c": 1.55, "along b": 1.64, "at 42° from a": 1.72}, "birefringence_at_long_wavelengths": 0.155, "birefringence_at_589_nm": 0.166, "abbe_number": 40, "onset_of_direct_absorption_at_1_per_μm_eV": 5.81, "onset_above_band_gap_eV": 0.28, "onset_of_direct_absorption_at_10_per_μm_eV": 5.81, "direct_absorption_at_589_nm_per_μm": 0, "efficiency_of_an_ideal_solar_cell_0.5_μm_thick_by_direct_absorption_percent": 0.0}, "ground_state": {"method": "r²SCAN+rVV10", "program": "dft", "energy_above_hull_meV_per_atom": 93, "magnetic_order": "none"}, "notes_on_the_results": {"notes": ["Every transition is moved up by 0.91 eV, which makes the least direct gap 5.81 eV, as in HSE06. The band gap in HSE06 is 5.53 eV, and without phonons nothing is absorbed between the two.", "The transition across r²SCAN+rVV10's least direct gap, at a point near k = (0.3, 0, −0.48), is allowed: its Kane energy 2|p|²/m is 1.03 eV, as a mean over polarisations. Another strong transition lies only 0.05 eV higher, and isn't counted.", "Up to 13 eV, the mean ε₂, smoothed by 0.1 eV, has peaks of 3.0 at 6.0 eV, 1.5 at 6.5 eV, 3.0 at 7.7 eV and 1.4 at 8.5 eV.", "The remaining notes are on the crystal's structure and ground state.", "Its volume ends 8% smaller than in the measured structure from which it began. The calculation leaves out thermal and zero-point expansion."]}, "run_times": {"this_property": ["HSE06 single point with band energies (36 atoms, 24 k-points, bands at 4 k-points): 27 s on 16 vCPUs (AMD EPYC).", "r²SCAN+rVV10 single point with independent-particle optics (36 atoms, 60 k-points, 30-point k-mesh for the optics, 127 bands, k·p interpolation between the k-points): 25 s on 16 vCPUs (AMD EPYC).", "r²SCAN+rVV10 single point with independent-particle optics (36 atoms, 60 k-points, 1 k-point for the optics, 56 empty bands): 20 s on 16 vCPUs (AMD EPYC).", "Together these used 19 vCPU-minutes."]}}